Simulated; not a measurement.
{"formula": "Ag2CdSiTeS3", "space_group": "Cm", "property": "Bader charges", "method": {"name": "r²SCAN, with Bader's analysis of the density", "program": "our DFT code", "known_error": "In our tests on over 100 crystals, our DFT code's and VASP's mean charges of an element differed by 0.01 e in the median, and by about 0.3 e at most, in perchlorates, where our DFT code's match a calculation with all the electrons."}, "notes": ["A Bader charge is not an oxidation state: in a salt it's usually smaller, and in an alloy it also counts how the atoms share the space.", "Our own script averages the atoms' charges, and gives any maximum of the density on a bond between two like atoms of a non-metal or metalloid to those atoms.", "The values leave out spin–orbit coupling.", "The remaining notes are on the crystal's structure and ground state.", "r²SCAN puts Cu's and Ag's filled d levels too high, so such a compound's gap is typically 0.6 to 1.1 eV too narrow, and can close."], "structure": {"cell": {"a": 8.236, "b": 7.94, "c": 7.135, "beta": 123.92}, "sites": [["Ag", "4b", 0, 0.2085, 0], ["Cd", "2a", 0.4714, 0, 0.4702], ["Si", "2a", 0.9532, 0, 0.4617], ["Te", "2a", 0.3198, 0, 0.7367], ["S", "2a", 0.8454, 0, 0.6725], ["S", "4b", 0.3625, 0.2832, 0.2453]], "relaxed_in": "r²SCAN", "starting_structure": "a calculated one from the Open Quantum Materials Database"}, "values": {"mean_charges_e": {"Ag": 0.38, "Cd": 0.87, "Si": 2.26, "Te": -0.51, "S": -1.13}, "mean_basin_volumes_Å3": {"Ag": 22.2, "Cd": 21.5, "Si": 8.2, "Te": 37.9, "S": 27.2}}, "ground_state": {"method": "r²SCAN", "program": "our DFT code", "energy_above_hull_meV_per_atom": 72, "magnetic_order": "none"}, "run_times": {"this_property": ["Our DFT code, r²SCAN single point with Bader charges (8 atoms, 200 k-points): 27 s on 4 vCPUs (AMD EPYC)."]}}